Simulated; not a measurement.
{"what": "Modifying a surface, as before an etch: added H, on bare Pd(100)", "coverage": "24 H atoms in the cell, which is 19.8 per nm², or 3/2 for each (1×1) cell of the unreconstructed face", "series": "The coverage changes, through 1, 4, 8, 12, 16, 24 and 32 in the cell.", "method": "Plane-wave PAW DFT in our DFT code, with a smooth cutoff centred on 570 eV, a Γ-centred 3×3 mesh, a dipole correction, and Gaussian smearing of 0.2 eV, extrapolated to zero. Slabs and gases were relaxed in r²SCAN+rVV10. RPBE and rev-vdW-DF2 are single points on the r²SCAN+rVV10 structures and lattice, and of those only rev-vdW-DF2 has dispersion. The cell keeps the untreated lattice, so a modified layer can be strained. Energies have no zero-point, thermal or spin–orbit terms, and none is a barrier. Each slab's energy had a search for lower electronic states, spin-polarised ones included. Each gas is the lowest of a few shapes, in each functional's own lowest spin, which needn't be the measured ground state.", "starting_surface": "Pd₈₀, over 121.1 Å². The slab was cut from the bulk crystal, with 5 atomic layers. The lowest 2 are held at the bulk's places.", "search": "Basin hopping with short anneals, on the learned potentials PET-MAD-XS and PET-MAD-S (1.6), which have no spin, tried 24,759 structures, with the added atoms on the surface, in its bonds and beneath it. From the lowest, 200 more were tried on another learned potential. The lowest structures on like materials and with other added elements were also tried here, first on a learned potential. The surface's own atoms could move, but none was added or lost. A structure didn't count if a molecule had come off (but for a hydride that hydrogen bonds hold), if two like added atoms had bonded, if one lay among the held atoms, or if it stood over 6 Å above the starting top. DFT calculated 20 of them and relaxed 18, with PET-MAD-S choosing the optimiser's steps. The lowest in this cell needn't be the real surface's form, nor one that it can reach.", "known_errors": "This kind's check against measurements passed for structures, and missed for energies and levels. In r²SCAN+rVV10, 25 bond lengths of adatoms on metals, Si and Ge were off by a mean 1.3% (0.03 Å), and the commonest site was right in all 30 layers, though for I on Ni(100) the lowest structure was a rebuilt one, and not the measured overlayer. It overbound H, O, Cl and I on metals by a mean 12% of the bond to the free atom (0.41 eV in 14 cases, against a mark of 8%), and by 28% in the four with a halogen. On those 14, rev-vdW-DF2 erred by 12% and RPBE by 5%. They take the lowest calculated coverage, which can be below the measured one. In r²SCAN+rVV10, eight changes of a work function, ionisation energy or electron affinity were off by a mean 38% (0.51 eV, against a mark of 25%), and 11 of 12 measured signs were right. The largest error was 87% (2.6 eV), for O on diamond, where the search found a rebuilt layer that the real surface needn't have. Against nine measured enthalpies of reactions among main-group gases, the bare electronic energies were off by a mean 2% (0.16 eV) in r²SCAN+rVV10, 8% in RPBE, 5% in rev-vdW-DF2 and 2% in HSE06. Against four of tungsten's fluorides, which also lack spin–orbit coupling, r²SCAN+rVV10 overbound by a mean 7% (0.9 eV). Removal energies haven't been checked against measurements, and aren't etch rates. They can jump by several eV between coverages, with how well the hole heals. Of about 1,600 whose remaining atoms another calculation also reached, a fifth were over 10% lower with the rest in its lowest known form. RPBE's removal energies can be far below the others'. In one test each on Si, TiN and HfO₂, relaxing the slabs in RPBE at its own volume raised them by 1, 5 and 19% (up to 0.65 eV), which closed under a fifth of that difference. A second search, twice as hard and from another seed, ended over 0.05 eV a cell above or below the first in 3 of 78 plain overlayers, and in 33 of 76 rebuilt layers. Those 33 differed by a median 3% of the mean reaction energy (0.04 eV), and four by over 10%. On the same structures and one k-point, VASP differed from our DFT code by a mean 0.7% in both 173 reaction energies (0.01 eV) and 100 removal energies (0.03 eV). Lower structures can still have been missed. A rebuilt layer's shift of levels depends on the structure that its search ended in, which all the methods share. In 76 such layers a second search moved it by a mean 22% (0.24 eV) in r²SCAN+rVV10, and by up to 2 eV, with a change of sign. It moved 78 plain overlayers' shifts by a mean 4%, and seven of those by 0.05 to 0.5 eV.", "doubts": ["Some of these results are doubtful; see the notes after them."], "lowest_structure_in_r²SCAN+rVV10": "Back bonds broken in the cell: 0. Added atoms that lie beneath a neighbour: 4. A structure with no broken back bond, and no added atom beneath a neighbour, is within 0.01 eV for each added atom, which is too near to rank.", "reaction_energies_eV (negative is downhill)": [{"reaction": "1/2 H₂(g) → H(surface)", "mean_from_the_starting_surface": {"r²SCAN+rVV10": -0.42, "RPBE": -0.2, "rev-vdW-DF2": -0.34}, "methods_on_its_sign": "they agree", "mean_from_16_to_24_in_the_cell": {"r²SCAN+rVV10": -0.12, "RPBE": 0.02, "rev-vdW-DF2": -0.08}}, {"reaction": "H(g) → H(surface)", "mean_from_the_starting_surface": {"r²SCAN+rVV10": -2.76, "RPBE": -2.49, "rev-vdW-DF2": -2.77}, "methods_on_its_sign": "they agree"}], "taking_off_an_atom": {"about": "The energy to take one atom of the surface into the gas, alone or with ligands from within 5 Å. PET-MAD-S ranked up to 12 unlike atoms that have enough within that reach, mostly with only their own and the nearest others, and DFT relaxed what the easiest of those left behind. That had no further search, so each value is an upper bound on its reaction's energy in this cell. A lone atom was taken from a modified site. Bonds and moves are net changes, since a like atom can drop into the hole. Only these products were tried.", "from_this_surface": [{"leaves_as": "Pd(g)", "its_unpaired_electrons_in_r²SCAN+rVV10": 0, "energy_eV": {"r²SCAN+rVV10": 4.89, "RPBE": 3.42, "rev-vdW-DF2": 4.46}, "methods_on_the_sign": "they agree", "bonds_cut": {"Pd–Pd": 8, "Pd–H": 4}, "net_bonds_gained_by_the_rest": {"Pd–H": 2}, "atoms_tried": 5, "largest_move_of_the_rest_Å": 0.35, "doubts": ["Some of these results are doubtful; see the notes after them."], "notes_on_the_results": {"doubts": ["It's magnetic in r²SCAN+rVV10 (15.7 μB over all atoms) but hardly or not at all in RPBE, so that may be r²SCAN's known excess of magnetism.", "In r²SCAN+rVV10 the program warned of: unconfirmed state.", "In RPBE the program warned of: unconfirmed state.", "In rev-vdW-DF2 the program warned of: unconfirmed state."]}}], "from_the_starting_surface": [{"leaves_as": "Pd(g)", "its_unpaired_electrons_in_r²SCAN+rVV10": 0, "energy_eV": {"r²SCAN+rVV10": 5.07, "RPBE": 3.61, "rev-vdW-DF2": 4.66}, "methods_on_the_sign": "they agree", "bonds_cut": {"Pd–Pd": 8}, "atoms_tried": 1, "largest_move_of_the_rest_Å": 0.07, "doubts": ["Some of these results are doubtful; see the notes after them."], "notes_on_the_results": {"doubts": ["It's magnetic in r²SCAN+rVV10 (28.3 μB over all atoms) but hardly or not at all in RPBE, so that may be r²SCAN's known excess of magnetism.", "In r²SCAN+rVV10 the program warned of: unconfirmed state.", "In RPBE the program warned of: unconfirmed state.", "In rev-vdW-DF2 the program warned of: unconfirmed state."]}}]}, "the_modified_layer": {"about": "All in r²SCAN+rVV10, as means over each group. For the surface's own atoms, two numbers are the values before and after the modification. Bonds are judged by distance. A back bond joins two of the starting surface's atoms, other than H and terminal groups, and counts as broken once it's 25% longer or another atom has gone into it. ICOHP (more negative for a stronger covalent bond, and not a bond energy) and the bond order ICOBI come from our DFT code's own, still provisional projection, and compare only between bonds of the same elements. Bader's charges are left out where their basins are in doubt. Löwdin's depend on the projection, and show only trends.", "added_atoms": [{"atoms": "12 H, bonded to 4 Pd", "height_over_those_Å": 0.25, "Bader_charge_e": -0.11, "Löwdin_charge_e": -0.18, "H–Pd": {"length_Å": 1.96, "ICOHP_eV": -1.23, "ICOBI": 0.17}}, {"atoms": "8 H, bonded to 5 Pd", "height_over_those_Å": 0.38, "Bader_charge_e": -0.08, "Löwdin_charge_e": -0.15, "H–Pd": {"length_Å": 1.98, "range_Å": [1.81, 2.23], "ICOHP_eV": -1.1, "ICOBI": 0.15}}, {"atoms": "4 H, bonded to 5 Pd, with at least one of those over 0.6 Å above it", "height_over_those_Å": -0.12, "Bader_charge_e": -0.05, "Löwdin_charge_e": -0.14, "H–Pd": {"length_Å": 1.944, "range_Å": [1.78, 2.0], "ICOHP_eV": -1.12, "ICOBI": 0.15}}], "lowest_and_highest_added_atom_over_the_starting_top_Å": [-3.54, 0.55], "mean_distance_to_the_nearest_like_added_atom_Å": {"H": 2.74}, "the_surface's_atoms": [{"atoms": "4 Pd, bonded to 1 H of the added atoms", "rise_Å": 0.0, "Bader_charge_e": [0.01, 0.02], "change_of_Löwdin_charge_e": 0.03, "size_of_the_Hirshfeld_moment_μB": [0.44, 0.21], "back_bonds_an_atom": {"before": 12.0, "kept": 12.0}, "kept_back_bonds": {"to": "Pd", "length_Å": [2.75, 2.782], "ICOHP_eV": [-0.86, -0.77], "ICOBI": [0.14, 0.127]}}, {"atoms": "20 Pd, bonded to 2 H of the added atoms", "rise_Å": 0.1, "Bader_charge_e": [0.02, 0.04], "change_of_Löwdin_charge_e": 0.04, "size_of_the_Hirshfeld_moment_μB": [0.41, 0.13], "back_bonds_an_atom": {"before": 12.0, "kept": 12.0}, "kept_back_bonds": {"to": "Pd", "length_Å": [2.748, 2.801], "ICOHP_eV": [-0.86, -0.69], "ICOBI": [0.144, 0.119]}}, {"atoms": "16 Pd, bonded to 4 H of the added atoms", "rise_Å": 0.27, "Bader_charge_e": [-0.03, 0.07], "change_of_Löwdin_charge_e": 0.18, "size_of_the_Hirshfeld_moment_μB": [0.28, 0.03], "back_bonds_an_atom": {"before": 8.0, "kept": 8.0}, "kept_back_bonds": {"to": "Pd", "length_Å": [2.745, 2.796], "ICOHP_eV": [-0.94, -0.59], "ICOBI": [0.176, 0.126]}}], "broken_back_bonds_in_the_cell": 0, "the_cell's_net_and_summed_absolute_moments_μB": {"before": [28.15, 28.3], "after": [15.88, 15.8], "note": "9.9 of that last sum lies on the held atoms at the slab's back, and not in the modified layer."}}, "levels_eV": {"work_function_before_and_after": {"r²SCAN+rVV10": [5.14, 5.34], "RPBE": [4.9, 5.06], "rev-vdW-DF2": [5.39, 5.51]}, "its_change": {"r²SCAN+rVV10": 0.21, "RPBE": 0.15, "rev-vdW-DF2": 0.13}}, "other_structures": {"others_that_r²SCAN+rVV10_relaxed_to_within_0.01_to_0.2_eV_a_cell": 9, "some_with_other_sites_or_bonds (which needn't be the next lowest)": [{"r²SCAN+rVV10_energy_above_this_one_eV_a_cell": 0.07, "added_atoms": "16 H bonded to 4 Pd; 8 H bonded to 5 Pd. Broken bonds of the surface's own: 0."}]}, "structure": {"about": "Relaxed in r²SCAN+rVV10, in Cartesian Å, and without its 16 deepest atoms.", "cell": [[11.004, 0.0, 0.0], [0.0, 11.004, 0.0], [0.0, 0.0, 27.0]], "added": ["H 5.48 2.75 10.31", "H 5.48 5.50 10.31", "H 5.49 8.26 10.31", "H 5.48 11.00 10.31", "H 8.26 0.01 10.30", "H 8.25 8.25 10.30", "H 8.25 2.75 10.30", "H 8.25 5.50 10.29", "H 0.00 11.00 10.25", "H 0.01 2.76 10.25", "H 0.00 5.50 10.25", "H 0.00 8.26 10.25", "H 2.74 5.51 10.23", "H 2.75 2.75 10.23", "H 2.74 0.00 10.23", "H 2.74 8.25 10.23", "H 6.87 4.12 7.70", "H 6.94 9.62 7.69", "H 6.79 1.36 7.69", "H 6.75 6.88 7.69", "H 2.77 5.50 6.22", "H 2.77 8.25 6.22", "H 2.77 2.75 6.22", "H 2.77 11.00 6.22"], "others": ["Pd 6.88 4.13 10.07", "Pd 6.88 9.63 10.07", "Pd 6.88 1.38 10.07", "Pd 6.88 6.88 10.07", "Pd 4.12 4.13 10.05", "Pd 4.12 9.63 10.05", "Pd 4.13 6.88 10.05", "Pd 4.13 1.37 10.05", "Pd 9.63 1.37 10.01", "Pd 9.63 6.88 10.00", "Pd 9.62 9.63 10.00", "Pd 9.62 4.12 10.00", "Pd 1.35 6.88 10.00", "Pd 1.35 4.13 10.00", "Pd 1.36 1.38 10.00", "Pd 1.35 9.63 10.00", "Pd 2.75 5.50 8.00", "Pd 2.75 8.25 8.00", "Pd 2.75 2.75 8.00", "Pd 2.75 0.00 8.00", "Pd 5.49 5.50 7.98", "Pd 5.49 2.75 7.98", "Pd 5.49 8.26 7.98", "Pd 5.49 11.00 7.98", "Pd 8.27 0.00 7.94", "Pd 8.27 8.25 7.94", "Pd 8.27 2.75 7.94", "Pd 8.27 5.50 7.94", "Pd 10.98 2.75 7.93", "Pd 10.98 5.50 7.93", "Pd 10.98 8.25 7.93", "Pd 10.98 0.00 7.93", "Pd 1.35 1.38 5.93", "Pd 1.35 6.88 5.93", "Pd 1.35 9.63 5.93", "Pd 1.35 4.13 5.93", "Pd 4.15 6.88 5.93", "Pd 4.15 1.38 5.93", "Pd 4.15 9.63 5.93", "Pd 4.15 4.13 5.93", "Pd 9.63 4.13 5.91", "Pd 9.63 9.63 5.91", "Pd 9.63 6.88 5.91", "Pd 9.63 1.38 5.91", "Pd 6.88 4.13 5.89", "Pd 6.88 9.63 5.89", "Pd 6.88 1.38 5.89", "Pd 6.89 6.88 5.89", "Pd 2.75 2.75 3.95", "Pd 2.75 5.50 3.95", "Pd 2.75 8.25 3.95", "Pd 2.75 0.00 3.95", "Pd 5.50 2.75 3.95", "Pd 5.50 5.50 3.95", "Pd 5.50 8.25 3.95", "Pd 5.50 0.00 3.95", "Pd 8.25 2.75 3.95", "Pd 8.25 5.50 3.95", "Pd 8.25 8.25 3.95", "Pd 8.25 0.00 3.95", "Pd 0.00 2.75 3.95", "Pd 0.00 5.50 3.95", "Pd 0.00 8.25 3.95", "Pd 0.00 0.00 3.95"]}, "notes_on_the_results": {"doubts": ["It's magnetic in r²SCAN+rVV10 (15.8 μB over all atoms) but hardly or not at all in RPBE, so that may be r²SCAN's known excess of magnetism.", "In r²SCAN+rVV10 the program warned of: unconfirmed state.", "In RPBE the program warned of: unconfirmed state.", "In rev-vdW-DF2 the program warned of: unconfirmed state.", "Of the starting surface: It's magnetic in r²SCAN+rVV10 (28.3 μB over all atoms) but hardly or not at all in RPBE, so that may be r²SCAN's known excess of magnetism.", "Of the starting surface: In r²SCAN+rVV10 the program warned of: unconfirmed state.", "Of the starting surface: In RPBE the program warned of: unconfirmed state.", "Of the starting surface: In rev-vdW-DF2 the program warned of: unconfirmed state."]}, "run_times": ["r²SCAN+rVV10 relaxation of the starting surface in our DFT code, with other functionals' single points (80 atoms): 10,379 s on 16 vCPUs (Intel Xeon).", "r²SCAN+rVV10 relaxations of a gas in our DFT code, with other functionals' single points, 3 runs (1 to 2 atoms): 29 to 261 s each on 8 vCPUs (AMD EPYC).", "relaxations with the treatment undone, on the learned potential PET-MAD-S (1.6): 14 s on 32 vCPUs (AMD EPYC 9755).", "r²SCAN+rVV10 relaxations of the surfaces that products leave behind, in our DFT code, with other functionals' single points, 2 runs (79 to 103 atoms): 2,116 to 3,286 s each on 32 vCPUs (AMD EPYC, AMD EPYC 9755).", "basin hopping on the learned potentials PET-MAD-XS and PET-MAD-S (1.6), 2 runs (104 atoms): 2,531 to 3,083 s each on 16 vCPUs (AMD EPYC).", "random changes to structures, with no calculation: 9 s on 4 vCPUs (AMD EPYC).", "relaxations with a learned potential, and not DFT, 3 runs (104 atoms): 1 to 16 s each on one shared H100.", "r²SCAN+rVV10 relaxations of a coverage's candidates in our DFT code, with other functionals' single points (104 atoms): 14,735 s on 32 vCPUs (Intel Xeon 6975P-C)."]}